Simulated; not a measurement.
{"formula": "Cs3Sb2Br6Cl3", "space_group": "P-3m1", "property": "Bader charges", "method": {"name": "r²SCAN+rVV10, with Bader's analysis of the density", "program": "our DFT code", "known_error": "In our tests on over 100 crystals, our DFT code's and VASP's mean charges of an element differed by 0.01 e in the median, and by about 0.3 e at most, in perchlorates, where our DFT code's match a calculation with all the electrons."}, "notes": ["A Bader charge is not an oxidation state: in a salt it's usually smaller, and in an alloy it also counts how the atoms share the space.", "Our own script averages the atoms' charges, and gives any maximum of the density on a bond between two like atoms of a non-metal or metalloid to those atoms.", "The values leave out spin–orbit coupling.", "The remaining notes are on the crystal's structure and ground state.", "The gap of a halide in r²SCAN+rVV10 is typically 25 to 35% too narrow, by our tests."], "structure": {"cell": {"a": 7.717, "c": 9.439}, "sites": [["Cs", "1a", 0, 0, 0], ["Cs", "2d", "1/3", "2/3", 0.3235], ["Sb", "2d", "1/3", "2/3", 0.8195], ["Br", "6i", 0.1668, 0.8332, 0.6648], ["Cl", "3e", 0.5, 0, 0]], "relaxed_in": "r²SCAN+rVV10", "starting_structure": "a calculated one, made by putting other elements into a structure from the Materials Project or the Crystallography Open Database and relaxing it with the learned potential PET-OMat"}, "values": {"mean_charges_e": {"Cs": 0.87, "Sb": 1.49, "Br": -0.58, "Cl": -0.71}, "mean_basin_volumes_Å3": {"Cs": 39.2, "Sb": 19.4, "Br": 38.7, "Cl": 32.7}}, "ground_state": {"method": "r²SCAN+rVV10", "program": "our DFT code", "energy_above_hull_meV_per_atom": 0, "magnetic_order": "none"}, "notes_on_the_results": {"notes": ["The remaining notes are on the crystal's structure and ground state.", "The crystal's relaxation began in space group P321 with 14 atoms in the primitive cell, and ended within 0.03 Å of the higher symmetry of space group P-3m1."]}, "run_times": {"this_property": ["Our DFT code, r²SCAN+rVV10 single point with Bader charges (14 atoms, 100 k-points): 28 s on 4 vCPUs (Intel Xeon)."]}}